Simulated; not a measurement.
{"formula": "YGaNpO6", "space_group": "P-31c", "property": "refractive index and optical absorption", "method": {"name": "r²SCAN by independent particles, moved to HSE06's gap, without excitons, local fields, phonons or spin–orbit coupling", "program": "dft", "known_error": "We have no test on magnets, and in our tests on 54 other crystals with direct gaps over 1.2 eV, it missed the refractive index measured below the gap by 3% on average."}, "notes": ["In a magnet one shift for all transitions is crude, and those within an ion's own shell, which colour many such crystals, are missing. With Np, spin–orbit coupling could lower the edge by anything from almost nothing to about 1.2 eV, and no value from this spectrum is corrected for that. If p, d or f levels of Np form a band edge, spin–orbit coupling mixes them, which can brighten a weak or forbidden transition, though not one that parity forbids, and can shrink the spread between polarisations. r²SCAN misplaces the f levels of Np, so the transitions from or to them are unreliable.", "Spin–orbit coupling, which is left out, splits a partly filled f shell, and may change the gap and this spectrum markedly.", "The onsets share the error of HSE06's gap. We have no test on such magnets, and in our tests on four magnetic dioxides of actinides HSE06 missed the measured gap by 0.3 eV on average.", "The remaining notes are on the crystal's structure and ground state.", "A partly filled 5f shell has several states in r²SCAN, and a calculation can end in one that is up to 0.1 eV per atom above the lowest, with another gap and another ranking of the magnetic orders.", "The ground state's moments on neptunium are the spins alone, without the orbital moments that spin–orbit coupling brings. The real moments on neptunium, and their order, may be quite different, or they may vanish.", "r²SCAN puts the filled 5f levels of neptunium too high and the empty ones too low, so the real gap may be much wider than r²SCAN's, as it was by 1.5 to 2 eV in our tests of three dioxides.", "With spin–orbit coupling a gap in r²SCAN is usually too narrow, so it needn't be nearer the real one than the gap without.", "r²SCAN can choose the wrong magnetic order, or give one to a crystal that really has none."], "caution": "The crystal's structure or ground state is in some doubt; see the notes after the results.", "values": {"refractive_index_at_long_wavelengths": 2.06, "electronic_permittivity": 4.24, "refractive_index_at_589_nm": 2.11, "refractive_index_at_589_nm_by_polarisation": {"across c": 2.15, "along c": 2.03}, "birefringence_at_long_wavelengths": 0.11, "birefringence_at_589_nm": 0.122, "abbe_number": 27, "onset_of_direct_absorption_at_1_per_μm_eV": 3.83, "onset_above_band_gap_eV": 0.05, "onset_of_direct_absorption_at_10_per_μm_eV": 4.67, "direct_absorption_at_589_nm_per_μm": 0, "efficiency_of_an_ideal_solar_cell_0.5_μm_thick_by_direct_absorption_percent": 0.2}, "structure": {"cell": {"a": 5.26, "c": 9.837}, "sites": [["Y", "2b", 0, 0, 0], ["Ga", "2c", "1/3", "2/3", 0.25], ["Np", "2d", "2/3", "1/3", 0.25], ["O", "12i", 0.01, 0.3567, 0.1379]], "relaxed_in": "r²SCAN", "starting_structure": "a calculated one from the Alexandria database"}, "ground_state": {"method": "r²SCAN", "program": "dft", "energy_above_hull_meV_per_atom": 53, "magnetic_order": "ferromagnetic", "kind_of_order_is_decided_in_this_method": false}, "notes_on_the_results": {"notes": ["Every transition is moved up by 1.67 eV, which makes the least direct gap 3.78 eV, as in HSE06. That is also its band gap.", "The transition across r²SCAN's least direct gap, at Γ, is weak: its Kane energy 2|p|²/m is 0.01 eV, as a mean over polarisations (0.00 across c and 0.04 along c). No transition at that point up to 3.0 eV higher has a mean Kane energy of 1 eV.", "Some polarisation reaches 1 per μm at 3.79 eV, and at 3.91 eV all of them do, a spread of 0.12 eV. By axis, it is first reached at 3.91 eV across c and 3.79 eV along c. In between, the strongest absorption falls back to 1.8 per μm, at 3.91 eV.", "Up to 11 eV, the mean ε₂, smoothed by 0.1 eV, has 5 peaks, of which the lowest in energy and the most prominent are 3.8 at 5.3 eV, 4.5 at 6.9 eV, 4.0 at 8.5 eV and 4.0 at 9.5 eV.", "The remaining notes are on the crystal's structure and ground state.", "The magnetic order is undecided, since the lowest states are too close to rank with confidence."]}, "run_times": {"this_property": ["HSE06 single point with band energies, 2 runs (18 atoms, 48 k-points, bands at 2 k-points, spin-polarised): 2.6 to 3.1 min each on 16 vCPUs (Intel Xeon).", "PBEsol+U single point, 2 runs (18 atoms, 12 k-points, spin-polarised): 10 to 12 s each on 4 vCPUs (Intel Xeon).", "PBEsol+U search for the lowest filling of the orbitals (18 atoms, 12 k-points, spin-polarised, light settings): 1.9 min on 4 vCPUs (Intel Xeon).", "r²SCAN single point with independent-particle optics, 2 runs (18 atoms, 196 k-points, spin-polarised): 16 s (1 k-point for the optics, 60 empty bands) and 9.8 min (86 empty bands, k·p interpolation between the k-points) on 16 vCPUs.", "Together these used 4.4 vCPU-hours."]}}